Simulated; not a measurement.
{"formula": "Rb3CuSi4", "space_group": "Pmmn", "property": "electric field gradients and quadrupole couplings", "method": {"name": "r²SCAN", "program": "dft", "known_error": "In our tests on 74 crystals, 83 quadrupole couplings of various elements lay typically 10% from the measured ones, and within 25% four times in five, though small ones can be far off."}, "notes": ["The gradients are for atoms at rest. Vzz is the tensor's principal value of largest size. A coupling is the size of eQVzz/h, for the isotope's tabulated quadrupole moment Q (Stone, IAEA, INDC(NDS)-0833, 2021). A site's number counts its element's sites in the structure's order.", "The remaining notes are on the crystal's structure and ground state.", "In an intermetallic compound, boride, carbide or silicide of a transition metal, the gap in r²SCAN can be too wide as well as too narrow."], "structure": {"origin_choice": 2, "cell": {"a": 6.912, "b": 12.499, "c": 5.711}, "sites": [["Rb", "2a", 0.25, 0.25, 0.0597], ["Rb", "4e", 0.25, 0.0172, 0.6575], ["Cu", "2b", 0.25, 0.75, 0.8062], ["Si", "4e", 0.25, 0.6504, 0.1625], ["Si", "4f", 0.5707, 0.25, 0.5515]], "relaxed_in": "r²SCAN", "starting_structure": "a guess, made by putting other elements into another crystal's structure, and relaxing or resizing it with learned potentials"}, "values": {"sites": {"Rb1": {"Vzz_1e21_V_per_m2": 8.79, "asymmetry": 0.48, "isotope": "87Rb", "quadrupole_coupling_size_MHz": 28.4, "highest_NQR_line_MHz": 14.7}, "Rb2": {"Vzz_1e21_V_per_m2": -4.2, "asymmetry": 0.16, "isotope": "87Rb", "quadrupole_coupling_size_MHz": 13.6, "highest_NQR_line_MHz": 6.82}, "Cu": {"Vzz_1e21_V_per_m2": -8.54, "asymmetry": 0.13, "Vzz_axis": "along c", "isotope": "63Cu", "quadrupole_coupling_size_MHz": 45.4, "highest_NQR_line_MHz": 22.8}, "Si1": {"Vzz_1e21_V_per_m2": -1.56, "asymmetry": 0.12}, "Si2": {"Vzz_1e21_V_per_m2": -1.24, "asymmetry": 0.0}}}, "ground_state": {"method": "r²SCAN", "program": "dft", "energy_above_hull_meV_per_atom": 0, "magnetic_order": "none"}, "notes_on_the_results": {"notes": ["By Löwdin's projections, Cu's d orbitals hold 9.76 electrons, and dxy + dx²−y² − (dxz + dyz)/2 − dz² is +0.10, with z along the axis of Vzz. These counts move charge from anions to cations, so they compare only between sites with like neighbours, and to about 0.03 electron. A positive imbalance makes Vzz more positive, but uneven p orbitals, which aren't counted, often outweigh it."]}, "run_times": {"this_property": ["r²SCAN single point with electric field gradients (16 atoms, 80 k-points): 14 s on 4 vCPUs (AMD EPYC).", "r²SCAN single point (16 atoms, 80 k-points): 20 s on 4 vCPUs (AMD EPYC).", "Together these used 2.3 vCPU-minutes."]}}